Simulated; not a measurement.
{"formula": "KNiPuBr6", "space_group": "P-31c", "property": "electric field gradients and quadrupole couplings", "method": {"name": "r²SCAN+U (U = 2.4 eV on Ni and 1 eV on Pu)", "program": "our DFT code", "known_error": "In our tests on 74 crystals, none a known magnet or with a U, 83 quadrupole couplings lay typically 10% from the measured ones, but small ones can be far off, and in four salts with nearly degenerate d orbitals Fe's Mössbauer splittings were mostly 1.6 to 3 times too large."}, "notes": ["The gradients are for atoms at rest. Vzz is the tensor's principal value of largest size. A coupling is the size of eQVzz/h, for the isotope's tabulated quadrupole moment Q (Stone, IAEA, INDC(NDS)-0833, 2021).", "Spin–orbit coupling is left out, which can move the gradients at and beside Pu. In our tests it moved some heavy elements' by next to nothing, and Bi's in Bi₂Se₃ by over half.", "The gradient at Ni is less sure than the known error says. In our repeats of gradients over 0.3 × 10²¹ V/m² that passed our other checks, our DFT code's and VASP's sizes differed by over a quarter at 17 of 48 sites of Ni and 12 of 44 of Ir, against 4% of all others.", "The remaining notes are on the crystal's structure and ground state.", "In our tests on five chlorides and bromides, the gap in r²SCAN with a U was up to 1.5 eV too narrow.", "With spin–orbit coupling a gap in r²SCAN+U is usually too narrow, so it needn't be nearer the real one than the gap without.", "r²SCAN+U can choose the wrong magnetic order, or give one to a crystal that really has none."], "caution": "Some of these results are doubtful; see the notes after them.", "values": {"sites": {"K": {"Vzz_1e21_V_per_m2": -0.55, "asymmetry": 0.15, "isotope": "39K", "quadrupole_coupling_size_MHz": 0.797, "highest_NQR_line_MHz": 0.4}, "Ni": {"Vzz_1e21_V_per_m2": -0.095, "asymmetry": 0.8, "isotope": "61Ni", "quadrupole_coupling_size_MHz": 0.371, "highest_NQR_line_MHz": 0.204}, "Pu": {"Vzz_1e21_V_per_m2": null}, "Br": {"Vzz_1e21_V_per_m2": -14.7, "asymmetry": 0.84, "isotope": "79Br", "quadrupole_coupling_size_MHz": 110, "highest_NQR_line_MHz": 61.1}}}, "structure": {"cell": {"a": 7.121, "c": 14.15}, "sites": [["K", "2b", 0, 0, 0], ["Ni", "2c", "1/3", "2/3", 0.25], ["Pu", "2d", "2/3", "1/3", 0.25], ["Br", "12i", 0.0315, 0.3805, 0.1419]], "relaxed_in": "r²SCAN+U (U = 2.4 eV on Ni and 1 eV on Pu)", "starting_structure": "a calculated one from the Alexandria database"}, "ground_state": {"method": "r²SCAN+U", "program": "our DFT code", "energy_above_hull_meV_per_atom": 44, "magnetic_order": "antiferromagnetic", "kind_of_order_is_decided_in_this_method": false}, "notes_on_the_results": {"notes": ["In 10²¹ V/m², Vzz comes out as +14.3 (asymmetry 0.34) at Pu. That isn't given as a value, since the f shell may be partly filled, and this calculation can't be relied on for which of its orbitals are filled.", "By Löwdin's projections, Br's p orbital along the axis of Vzz holds 1.89 electrons, and the two across it 1.79 each on average. These counts move charge from anions to cations, so they compare only between sites with like neighbours, and to about 0.03 electron. In our tests an imbalance of under 0.2 electron followed the gradient poorly.", "The gradients are those of the magnetic state, whose order, uneven filling of the orbitals or slight distortion can give a site a gradient or an asymmetry that the structure's symmetry forbids. Where it makes a site's atoms differ, the largest is given. Vzz runs from −14.7 to +14.1 at Br. An NQR line leaves out the hyperfine field of that order, which would split it.", "Where the asymmetry is near 1, Vzz's sign and axis say little.", "The remaining notes are on the crystal's structure and ground state.", "The ground state's moments on plutonium are the spins alone, without the orbital moments that spin–orbit coupling brings. The real moments on plutonium, and their order, may be quite different, or they may vanish.", "The magnetic order is undecided, since the lowest states are too close to rank with confidence.", "An order of the f orbitals shifts atoms by up to 0.01 Å, which is averaged out in the structure that is given.", "The electrons with a U may settle in several states, and this is the lowest that a search found in this cell."]}, "run_times": {"this_property": ["Our DFT code, r²SCAN+U single point with electric field gradients (18 atoms, 75 k-points, spin-polarised): 2.1 min on 16 vCPUs (Intel Xeon).", "Our DFT code, r²SCAN+U single point (18 atoms, 75 k-points, spin-polarised): 2.4 min on 16 vCPUs (Intel Xeon).", "Together these used 71 vCPU-minutes."]}}